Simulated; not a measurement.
{"material": "amorphous Si₀.₇Ti₀.₃O₂ on SiGe₃", "family": "amorphous insulators on silicon, germanium and other cubic channels", "design": {"channel": "SiGe3", "host": "Si", "guest": "Ti", "share": 0.3, "nitrogen": 0}, "what": "one cell of amorphous Si₀.₇Ti₀.₃O₂", "formula": "Ti11O74Si26", "method": "Quenched from the melt with the learned potential PET-MAD, which also gave the vibrations, and relaxed with its cell in r²SCAN (our DFT code). The gap with vibrations is from one snapshot, so its difference from the gap at rest is noisy. A gap is at Γ. It passes over one filled level for every 20 anions, and up to as many empty ones that are spread over fewer than ten atoms. The optical permittivity is from r²SCAN in VASP.", "check_against_measurements": {"summary": "This method failed its check, against internal photoemission from one group on 12 channels and photoemission from seven groups on silicon. Between channels, a change in the insulator's conduction edge over the channel's valence edge was 0.68 eV off (root mean square), where 0.5 was allowed and predicting no change gives 0.70. A change of insulator was 0.69 eV off for electrons, against 0.64, and 0.87 for holes, against 0.92. Without silica, both were about twice as far off as predicting no change. Against internal photoemission, the conduction edges of insulators other than silica lay 0.5 eV too low on silicon, on average, and 0.5 eV too high on germanium. Barriers for holes were 0.7 eV too high on average, and Al₂O₃'s and HfO₂'s on silicon 0.9 to 2.3 eV too high. Nine of the alloy channels weren't compared, SiGe among them. The channel's gap, which the barrier for electrons subtracts, is unchecked, as are the density, the permittivity and the bonds.", "properties": {}}, "caveats": ["By our own rule, a cell is partly crystallised if its cations' strongest Bragg peak is over half a perfect crystal's. Glassy ones have 0.15 to 0.4 of it, and some lie between.", "The hybrid's gaps of these glasses can miss those of real films by about 2 eV either way. Silica's is 9.9 eV against a measured 8.9 (Afanas'ev and Stesmans, 2000)."], "quench_ps": 13.8, "partly_crystallised": false, "density_g_cm3": 2.358, "optical_permittivity_zz": 2.469, "gap_ev": {"r2scan": 3.927, "hse06": 5.215, "dielectric_dependent_pbe0": 7.59, "dielectric_dependent_pbe0_with_vibrations": 7.359}, "cations": {"Si": {"anions_around": 4.0, "median_bond_angstrom": 1.618}, "Ti": {"anions_around": 4.818, "median_bond_angstrom": 1.837}}, "largest_force_left_ev_angstrom": 0.052, "structure_from_learned_potential": {"lattice_angstrom": [[11.97, 0.0, 0.0], [0.0, 11.97, 0.0], [0.0, 0.0, 11.97]], "sites_fractional": [["O", 0.3045, 0.384, 0.6903], ["O", 0.8638, 0.8573, 0.9818], ["O", 0.2221, 0.8339, 0.9447], ["Si", 0.3133, 0.2107, 0.291], ["O", 0.6068, 0.5568, 0.1817], ["Ti", 0.4389, 0.0512, 0.7529], ["Si", 0.6604, 0.0518, 0.7767], ["O", 0.8347, 0.5241, 0.2079], ["O", 0.0651, 0.1163, 0.4051], ["O", 0.2346, 0.2223, 0.5909], ["O", 0.8432, 0.6145, 0.6125], ["O", 0.6476, 0.5512, 0.5557], ["O", 0.0548, 0.3697, 0.5823], ["O", 0.1599, 0.7579, 0.3325], ["O", 0.3403, 0.1569, 0.4141], ["Ti", 0.7354, 0.4359, 0.1317], ["Si", 0.8077, 0.1103, 0.599], ["Ti", 0.1361, 0.6762, 0.7098], ["O", 0.9584, 0.7004, 0.268], ["Ti", 0.3428, 0.5312, 0.7323], ["O", 0.7013, 0.7048, 0.9634], ["Si", 0.3171, 0.9843, 0.2451], ["Si", 0.8502, 0.9851, 0.938], ["Si", 0.8331, 0.7382, 0.9286], ["O", 0.5847, 0.8624, 0.4354], ["O", 0.1784, 0.8634, 0.7265], ["O", 0.2352, 0.7817, 0.5452], ["O", 0.819, 0.3142, 0.0998], ["Si", 0.2946, 0.5023, 0.3465], ["O", 0.9733, 0.4411, 0.9033], ["O", 0.7398, 0.0185, 0.5297], ["O", 0.0883, 0.9371, 0.5209], ["Si", 0.4308, 0.497, 0.9862], ["O", 0.9898, 0.164, 0.2114], ["O", 0.9566, 0.0219, 0.863], ["O", 0.0205, 0.2467, 0.0007], ["Ti", 0.9281, 0.3374, 0.4973], ["O", 0.2656, 0.6025, 0.432], ["Si", 0.0222, 0.316, 0.8853], ["O", 0.0784, 0.6225, 0.8379], ["O", 0.0111, 0.7362, 0.6495], ["Si", 0.8344, 0.6458, 0.2682], ["O", 0.6021, 0.7511, 0.6366], ["O", 0.1954, 0.5505, 0.645], ["O", 0.927, 0.0695, 0.6525], ["Ti", 0.6191, 0.6936, 0.1383], ["Si", 0.4919, 0.8437, 0.3403], ["Si", 0.0931, 0.9858, 0.3939], ["Si", 0.6403, 0.5867, 0.9172], ["O", 0.8073, 0.8296, 0.5975], ["O", 0.0957, 0.5536, 0.0522], ["O", 0.1507, 0.3247, 0.8435], ["Ti", 0.6636, 0.8841, 0.5685], ["O", 0.4071, 0.299, 0.2588], ["Si", 0.0605, 0.216, 0.3123], ["Si", 0.051, 0.7968, 0.2606], ["O", 0.8434, 0.7395, 0.7952], ["O", 0.2877, 0.6953, 0.784], ["O", 0.3823, 0.7765, 0.384], ["O", 0.3813, 0.9104, 0.8004], ["O", 0.7035, 0.4873, 0.9811], ["O", 0.5175, 0.6089, 0.9823], ["O", 0.6317, 0.5828, 0.7833], ["O", 0.5948, 0.967, 0.6906], ["Si", 0.0158, 0.5629, 0.9434], ["Si", 0.2782, 0.8292, 0.8211], ["O", 0.2601, 0.4002, 0.4317], ["O", 0.8295, 0.4464, 0.4807], ["O", 0.4388, 0.9608, 0.2976], ["O", 0.5517, 0.104, 0.8386], ["O", 0.8404, 0.2208, 0.5291], ["Ti", 0.5037, 0.4094, 0.2168], ["O", 0.0088, 0.9133, 0.3167], ["Si", 0.2611, 0.7346, 0.419], ["Ti", 0.2285, 0.2261, 0.7566], ["O", 0.2843, 0.0029, 0.5797], ["O", 0.4221, 0.5094, 0.3062], ["O", 0.9488, 0.24, 0.7983], ["O", 0.2938, 0.9054, 0.1388], ["O", 0.3347, 0.1448, 0.8175], ["O", 0.8413, 0.0707, 0.0407], ["O", 0.4892, 0.4044, 0.0626], ["Ti", 0.9104, 0.1972, 0.0894], ["O", 0.4123, 0.4773, 0.8546], ["O", 0.7376, 0.9841, 0.8634], ["Si", 0.9866, 0.1113, 0.7655], ["O", 0.9924, 0.3202, 0.3633], ["Si", 0.3266, 0.1305, 0.5442], ["O", 0.0887, 0.8221, 0.1315], ["O", 0.9114, 0.6408, 0.9788], ["O", 0.3068, 0.5079, 0.0345], ["O", 0.4562, 0.5789, 0.6513], ["O", 0.121, 0.1172, 0.7531], ["Si", 0.2156, 0.5658, 0.1129], ["Si", 0.1951, 0.9031, 0.5944], ["Ti", 0.2023, 0.3941, 0.5712], ["Si", 0.7738, 0.5651, 0.5081], ["O", 0.4389, 0.1318, 0.6184], ["Si", 0.875, 0.7353, 0.663], ["O", 0.644, 0.3596, 0.2312], ["O", 0.7849, 0.6396, 0.395], ["O", 0.3187, 0.1103, 0.2007], ["O", 0.2129, 0.5118, 0.2367], ["O", 0.2182, 0.9719, 0.3395], ["O", 0.2591, 0.6937, 0.1146], ["Si", 0.2145, 0.8158, 0.0792], ["O", 0.7321, 0.1435, 0.709], ["O", 0.5349, 0.7789, 0.2277], ["Si", 0.5873, 0.6207, 0.6566], ["O", 0.755, 0.7275, 0.1935], ["O", 0.1855, 0.2549, 0.2813]]}, "structure_after_r2scan": {"lattice_angstrom": [[12.085, -0.299, -0.04], [-0.299, 12.171, 0.146], [-0.04, 0.146, 11.696]], "sites_fractional": [["O", 0.3017, 0.3879, 0.7007], ["O", 0.8737, 0.8546, 0.9833], ["O", 0.2214, 0.8223, 0.9445], ["Si", 0.3098, 0.2139, 0.2934], ["O", 0.5997, 0.5651, 0.1899], ["Ti", 0.4249, 0.065, 0.7739], ["Si", 0.6655, 0.0263, 0.7685], ["O", 0.8286, 0.5269, 0.206], ["O", 0.0669, 0.1096, 0.4081], ["O", 0.2333, 0.226, 0.6038], ["O", 0.8367, 0.6075, 0.6191], ["O", 0.6481, 0.5269, 0.5568], ["O", 0.0526, 0.3663, 0.5959], ["O", 0.1535, 0.7647, 0.3335], ["O", 0.3327, 0.1624, 0.4215], ["Ti", 0.7319, 0.4317, 0.1335], ["Si", 0.8187, 0.1021, 0.5927], ["Ti", 0.1395, 0.6711, 0.7001], ["O", 0.9534, 0.7003, 0.2721], ["Ti", 0.3451, 0.5367, 0.7303], ["O", 0.7145, 0.7015, 0.955], ["Si", 0.3172, 0.9912, 0.2428], ["Si", 0.8487, 0.9801, 0.9422], ["Si", 0.8455, 0.7386, 0.9239], ["O", 0.5872, 0.8637, 0.4224], ["O", 0.1736, 0.8529, 0.7256], ["O", 0.2386, 0.7845, 0.5425], ["O", 0.8067, 0.3095, 0.1057], ["Si", 0.2939, 0.5064, 0.3499], ["O", 0.9745, 0.4416, 0.904], ["O", 0.7594, 0.0095, 0.5166], ["O", 0.0829, 0.9233, 0.5159], ["Si", 0.4287, 0.5151, 0.9868], ["O", 0.9752, 0.165, 0.2209], ["O", 0.9509, 0.0281, 0.8649], ["O", 0.0063, 0.2499, 0.0088], ["Ti", 0.9306, 0.337, 0.501], ["O", 0.2556, 0.6067, 0.4255], ["Si", 0.0205, 0.3193, 0.8904], ["O", 0.0831, 0.6212, 0.8333], ["O", 0.0171, 0.7199, 0.6314], ["Si", 0.8287, 0.6452, 0.2677], ["O", 0.6201, 0.7327, 0.6126], ["O", 0.1996, 0.5478, 0.6422], ["O", 0.9415, 0.0784, 0.647], ["Ti", 0.6174, 0.6969, 0.1366], ["Si", 0.4905, 0.847, 0.3292], ["Si", 0.0924, 0.9828, 0.3898], ["Si", 0.6445, 0.588, 0.9154], ["O", 0.824, 0.8211, 0.5783], ["O", 0.0971, 0.5577, 0.054], ["O", 0.1514, 0.3295, 0.8586], ["Ti", 0.6795, 0.8728, 0.5529], ["O", 0.3997, 0.3107, 0.2687], ["Si", 0.0589, 0.2122, 0.3167], ["Si", 0.0459, 0.7979, 0.2583], ["O", 0.8623, 0.7468, 0.7881], ["O", 0.294, 0.6976, 0.7777], ["O", 0.3795, 0.7778, 0.3741], ["O", 0.372, 0.9187, 0.8018], ["O", 0.6941, 0.4857, 0.9839], ["O", 0.5266, 0.6189, 0.9826], ["O", 0.6315, 0.5799, 0.7799], ["O", 0.6167, 0.9386, 0.6781], ["Si", 0.0178, 0.5635, 0.9424], ["Si", 0.2763, 0.8247, 0.8193], ["O", 0.2549, 0.4043, 0.4366], ["O", 0.8376, 0.4451, 0.481], ["O", 0.4379, 0.9631, 0.2912], ["O", 0.5613, 0.0815, 0.8297], ["O", 0.8402, 0.2192, 0.5252], ["Ti", 0.4978, 0.4231, 0.2281], ["O", 0.0083, 0.9146, 0.3064], ["Si", 0.2583, 0.7372, 0.4134], ["Ti", 0.2317, 0.2365, 0.775], ["O", 0.2676, 0.0082, 0.5842], ["O", 0.4237, 0.518, 0.322], ["O", 0.9536, 0.2436, 0.7963], ["O", 0.286, 0.9174, 0.1333], ["O", 0.3401, 0.1625, 0.8434], ["O", 0.8345, 0.0639, 0.045], ["O", 0.4672, 0.4219, 0.0736], ["Ti", 0.8949, 0.195, 0.0965], ["O", 0.4193, 0.487, 0.8538], ["O", 0.7354, 0.967, 0.8686], ["Si", 0.9905, 0.1182, 0.7683], ["O", 0.0045, 0.3171, 0.3711], ["Si", 0.3153, 0.1343, 0.554], ["O", 0.0841, 0.8198, 0.1257], ["O", 0.9176, 0.6399, 0.9747], ["O", 0.3061, 0.5453, 0.0182], ["O", 0.4573, 0.5772, 0.641], ["O", 0.1251, 0.1254, 0.7714], ["Si", 0.2176, 0.5755, 0.1124], ["Si", 0.1897, 0.8978, 0.5911], ["Ti", 0.1988, 0.3929, 0.5786], ["Si", 0.7733, 0.5535, 0.5105], ["O", 0.4276, 0.1317, 0.6313], ["Si", 0.8829, 0.7295, 0.6523], ["O", 0.6341, 0.3669, 0.2348], ["O", 0.7787, 0.6318, 0.3962], ["O", 0.3251, 0.118, 0.2021], ["O", 0.223, 0.5047, 0.2301], ["O", 0.2184, 0.9763, 0.3389], ["O", 0.2542, 0.7029, 0.1341], ["Si", 0.2112, 0.8176, 0.0825], ["O", 0.7421, 0.1215, 0.7051], ["O", 0.5317, 0.7863, 0.2143], ["Si", 0.5921, 0.6083, 0.6469], ["O", 0.7547, 0.7291, 0.1926], ["O", 0.1827, 0.2483, 0.2761]]}, "run_times": ["r²SCAN and HSE06 on the channel's crystal in our DFT code (8 atoms): 227 s on 16 vCPUs (AMD EPYC).", "melt, quench and vibrations of the glass with PET-MAD, 6 runs (111 atoms): 951 to 2,157 s each on 4 vCPUs (AMD EPYC, Intel Xeon).", "r²SCAN relaxation of the glass in our DFT code, 6 runs (111 atoms): 108 to 285 s each on 16 vCPUs (AMD EPYC).", "levels of the glass in our DFT code, once with HSE06 and twice with dielectric-dependent PBE0, 6 runs (111 atoms): 272 to 908 s each on 16 vCPUs (AMD EPYC, Intel Xeon).", "melt and quench of the insulator on the channel with PET-MAD, 10 runs (236 atoms): 783 to 1,520 s each on 16 vCPUs (AMD EPYC, Intel Xeon).", "r²SCAN relaxation of the stack in our DFT code, 10 runs (236 atoms): 188 to 574 s each on 16 vCPUs (AMD EPYC, Intel Xeon)."]}